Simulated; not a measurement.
{"film": "CoSi", "face": "CoSi(100)", "precursor": "Co(acac)3", "co_reactants": ["SiH3N(CH3)2"], "abbreviations": {"Hacac": "acetylacetone (enol), C5H8O2", "acac": "acetylacetonate, C5H7O2"}, "about": "A calculated cycle of thermal atomic layer deposition (ALD), in growth on one face of the film itself, so it says nothing of nucleation on another material. Its values are calculated, and use a measurement only where they say so. The precursor and the process may never have been tried, and volatility wasn't calculated. * marks an adsorbed species, (g) a gas and (s) a solid. Formulas show which atoms are joined, and no multiple bonds.", "caveat": "In rev-vdW-DF2's tests of this slab with Cl, CO and an adatom, a finer k-mesh than the energies' moved an energy of adsorption by up to 0.008 eV (0.5%), a wider cell (where the site was the same) by 0.005 eV (0.3%), and more held layers by 0.01 eV (0.7%), where the percentages are of those energies' mean size. The clean slab has no moment in rev-vdW-DF2, but r²SCAN+rVV10 has a magnetic state that is 20 meV an atom lower, which isn't used.", "series": ["Thermal ALD on CoSi(100) with SiH3N(CH3)2, in which the metal's precursor changes", "Thermal ALD on CoSi(100) from Co(acac)3, in which the co-reactant changes", "Thermal ALD from Co(acac)3 and SiH3N(CH3)2, in which the film or its face changes"], "conditions": "Co(acac)3 at 10 Pa for 2 s, then SiH3N(CH3)2 at 100 Pa for 10 s, each followed by 5 s in vacuum.", "method": {"slab": "The slab was cut from the crystal at rev-vdW-DF2's lattice (a = 4.419 Å), and is 7.5 Å thick, with its lowest 50% of atoms held and Co and Si outermost. In rev-vdW-DF2 it had the lowest surface energy, by only 1 to 3%, of 29 endings of 6 low-index faces that aren't polar, each in its smallest cell, at chemical potentials midway between those of the film's equilibria with its two neighbouring solids.", "dft": "Plane-wave PAW DFT in our DFT code. Each adsorbed fragment and each step was calculated alone on a slab about 11 to 14 Å wide. Learned potentials proposed poses and paths, and rev-vdW-DF2 gave the structures and the adsorbates' harmonic vibrations. r²SCAN+rVV10, optB88-vdW and RPBE are single points on those. optB88-vdW is close kin to rev-vdW-DF2, so their agreement shows little. RPBE has no dispersion, and can leave a molecule unbound on those structures, which acts as a false barrier to its landing, so its kinetics means little for bulky precursors. r²SCAN+rVV10 would make this slab a magnet, so for states with a moment it ran without spin, and rev-vdW-DF2's change with spin was added. ", "network": "The steps were listed by rule: the loss of each ligand, the scissions of small fragments, chosen transfers of H and of ligands, and the ways to volatile products. A step outside that list may be faster. A metal complex or silane that any of our cycles doses is taken only in the pose in which it lands, even where a step makes it on the face. Some have a form that is lower by 0.2 to about 2 eV, so such a step can be far too slow. A larger ligand breaks down only by the one or two routes that a rough search with the learned potential PET-MAD found easiest, and takes H in one order. That choice matters: for one Ru precursor, adding other cycles' carbon fragments cut the growth 7 to 600 times, and the precursor's own deposition thousands of times.", "rates": "Harmonic transition-state theory, on the adsorbates' own modes less a saddle's lowest, with those under 50 cm⁻¹ raised to that, and ideal gases with their full entropy. There's no tunnelling, and equivalent paths count once. Diffusion and a molecule's landing in its adsorbed state are assumed to have no barrier. An atom joins or leaves a solid, with no barrier, as a bare adatom. On a flat face a lone one usually lies well above the solid, so the last ligand may leave more easily at a real step or island. A metal atom can also do so with one of the face's O, as at a kink, and in a further run with one halogen. Either can give etching, which may or may not be real. Where DFT's layers of a compound film's own elements, or of Al or Zn, gather into islands, atoms also pass straight between those and the solids, which can speed etching as well as growth, though a step's values are a lone adatom's. Other atoms first have to leave theirs.", "simulation": "Our own mean-field rate equations, with 15 sites a nm² and nothing fitted to measurements, ran from the clean face for up to 100 cycles. Residues can go on building up for thousands, so even a growth that isn't marked as still changing may later fall, or stop. By-products never return, one with a metal, Si or B but no C or H leaves no faster than its vapour pressure in that functional allows (where it isn't also a reactant, and the calculated solids and 100 Pa of O2 can make it up; RPBE's is often many powers of ten above the others', and can give false etching), and the face keeps its structure. In a cycle, residues stay on top and block the face, and a solid that their chemical potentials favour is only noted. The precursor was also run by itself, on the steps that all its cycles on this face share, and once more with its metal's carbides, nitrides, oxides and phosphides free to grow and one atomic layer of the film within reach. Any carbon of its own can also become graphite, with no barrier, in a third such run, and in no other. In those three its own O, and its N except on a nitride, are crowded as its other fragments are. No other solid has a surface of its own, so the model can miss the growth of an oxide that ends a real window. The cycles ended sooner only where they repeated exactly, or were very slow to integrate. Any others are marked as still changing if their deposit varied by over 5% plus 0.005 atoms a nm² in the last 30, unless they swing. A swing's mean can depend on the time steps. The metal and each calculated compound of the film's two elements can grow, with no barrier to nucleation or to mixing, though a bare metal atom reaches a compound only through its pure solid, and one atomic layer of the earlier film can react in each cycle, or in the whole of a reactant's run by itself. Many windows rest on that depth. Si or B that nothing takes up stays adsorbed, so its dose limits itself by assumption. Bare foreign adatoms that are under 1e-20 a site name no solid, unless the face also holds islands of them, or bare carbon chains.", "crowding": "A fragment's binding weakens as in DFT's layers of it, or of one with the same two or more atoms other than H, and steeply beyond the densest, which a small cell can make too sharp for a large ligand. Any other, and NH3, is raised by the layer's spreading pressure times its van der Waals footprint, and if it's volatile by at most its binding. Any attraction in DFT's layers is left out, unless single atoms gather into islands. A gas with a calculated vapour pressure counts as volatile above 1e-4 Pa, a sharp switch that can itself start or stop the growth. Only this cycle's own layers lend their curves, so another cycle on this face may crowd the same fragment differently. A molecule that may lie on top of the layer takes almost no room, so one that evaporates slowly can pile up past a layer. A metal complex's saddle is raised as its reactants are, and any other by the mean of its two sides. There are no hydrogen bonds between unlike species, so NH3 and H2O are hindered too much. In 5678 of our rev-vdW-DF2 calculations of a fragment or a saddle in a layer of another, made after this rule was chosen, the mean rise was 0.52 eV, and 0.80 eV by this rule, whose mean error was 0.50 eV (77% of the rises' mean size). 40% of those layers were of O, CO, Cl or F, and 75% on pure metals. A full layer can jam, since a step's products need their whole size in it, which can give a false lack of growth. Growth can be very sensitive to those sizes: making one residue 7% smaller cut one cycle's a hundredfold, and giving fragments that differ only in H their own sizes, in place of one, moved some onsets by over 200 K, in several functionals alike. The model also assumes that H crowds only H, that bare metal atoms crowd only each other, that a co-reactant's own O, N, halogen, Si, B, Al or Zn species crowd only each other (but for O beside a halide or oxide precursor), and that all the rest crowd each other. In DFT's layers those groups do crowd each other. The assumption stands in for a real layer's defects and for reactions on top of it, so the groups' amounts can add up to more than a real face holds. One further run has a single group. Where a layer was calculated in two cells, and its lone fragment binds more strongly in the wider one than in the narrower, that gain is left out, as is any smaller repulsion."}, "checks_against_measurements": ["This model missed our pass mark against published processes (70% of each outcome right, and temperatures within 50 K, better than guessing their median and 75% in order). So did an earlier version, whose cases guided its changes. It ran at its own doses, on flat faces, and is fitted to no case, but wasn't built blind to any. Growth counted, self-limited or not, at any temperature that the paper tried, unless one foreign solid stayed favoured. The figures are rev-vdW-DF2's. Its new cases are too few for a pass. Of 6 processes that grew the metal, it grew it in 3, but all of those are just old cases with one more dose. In 6 that grew an oxide or a nitride, it grew no metal, but nothing else either. For 7 precursors, its temperatures of decomposition were a mean 219 K from the published ones (42% of the absolute temperature; +162 K with its sign), or 120 K (23%; +40 K) if their carbon can become graphite, against 85 K for guessing their median. Many of the published ones are only upper bounds, and one is disputed. On the old cases, which are no test of the changes, it grew the metal in 19 of the 24 that did (RPBE in 4, and rev-vdW-DF2 in 2 if every adsorbate crowds every other), and wrongly in 3 of the 11 that didn't. It was off by 78 K (16%; +58 K) in 18 lowest reported temperatures of growth, against 47 K for guessing, and by 267 K (50%; +255 K) in 8 of decomposition, or 126 K (24%; +37 K) with graphite, against 86 K. Temperatures outside 50 to 650 °C count as those ends, and without graphite 9 of the 15 precursors didn't decompose below 650 °C. Most of the processes that grew the metal burn the ligands of Ru, Rh or Ir, and none confirms the model's growth from a chloride, or of a silicide or an aluminide.", "Against the tabulated enthalpies of 26 whole reactions of 12 precursors (halides, carbonyls and RuO₄), for each molecule of precursor, the mean absolute error was 1.57 eV (47% of the mean size) in rev-vdW-DF2, 1.59 (47%) in r²SCAN+rVV10, 1.94 (57%) in optB88-vdW and 1.76 (52%) in RPBE. Every one was too far uphill in every method, so the methods' spread doesn't show this error. VASP repeated three of them in all but RPBE, and was a further 0.05 to 0.36 eV uphill (2% to 13% of the error). In rev-vdW-DF2, 93 differences between them of over 0.3 eV (5.1 on average) were 15% off, and 95% had the right sign. So rev-vdW-DF2 missed our pass mark (0.5 eV and 15%). For 3 that burn two precursors' ligands, the mean absolute error was 5.53 eV (8.9% of the mean size) in rev-vdW-DF2, 4.46 (7.1%) in r²SCAN+rVV10, 5.67 (9.1%) in optB88-vdW and 4.88 (7.8%) in RPBE. So rev-vdW-DF2 missed our pass mark (the same).", "Against 15 barriers of small molecules on Ru, Rh, Ir and NiAl, derived from measurements (three are those of functionals that match molecular beams, one of them RPBE), the mean absolute error was 0.41 eV (46% of the mean size) in rev-vdW-DF2, 0.50 (55%) in r²SCAN+rVV10, 0.35 (39%) in optB88-vdW and 0.16 (18%) in RPBE. On average rev-vdW-DF2 put the 7 from the gas 0.56 eV (77%) too low, the 5 splittings on the surface 0.29 eV (31%) too low and the 3 recombinations 0.28 eV (22%) too high. In rev-vdW-DF2, 29 differences between them of over 0.2 eV (0.87 on average) were 58% off, and 86% had the right sign. So rev-vdW-DF2 missed our pass mark (0.2 eV and 25%, with differences under 50% off and 85% right in sign). RPBE met it. Trends between faces are barely tested. No measured case had a halogen, a precursor or a large ligand, or was on Mo or a silicide.", "Against 9 binding energies of H, O and small molecules on Ru, Rh and Ir, derived from measurements, the mean absolute error was 0.33 eV (29% of the mean size) in rev-vdW-DF2, 0.49 (43%) in r²SCAN+rVV10, 0.33 (29%) in optB88-vdW and 0.29 (25%) in RPBE. In rev-vdW-DF2, all of them were too strong. RPBE's error is mostly that of NH₃ and two alkanes, which it binds too weakly or not at all. In rev-vdW-DF2, 7 differences between them of over 0.2 eV (0.61 on average) were 25% off, and 100% had the right sign. So rev-vdW-DF2 missed our pass mark (0.2 eV and 25%, with differences under 50% off and 85% right in sign). Trends between faces are barely tested. No measured case had a halogen, a precursor or a large ligand, or was on Mo or a compound."], "this_network": {"fragments": 95, "steps": {"with a saddle": 146, "with no saddle on their lowest proposed path": 2, "with an estimated top": 1}, "layers": 21}, "how_steps_are_given": "Each functional's list is the reaction energy and the barrier (electronic, in eV), and log10 of the rate constant per second at 200, 300 and 400 °C. All are for the bare face, and count from reactants that lie apart, so crowding changes them. A rate is the constant times each reactant's coverage, and a landing's is for one site at its dose's pressure. The bonds and the prefactor are rev-vdW-DF2's, and the prefactor goes with the electronic barrier at 300 °C. The lists of fastest steps rank only scissions, chosen transfers and desorption, and not additions or most other reverse steps, which may be faster.", "cycle": {"simulation": "rev-vdW-DF2's at 400 °C", "outcome": "no growth of CoSi, with solid C favoured", "route": "A closed route for one unit of film, which doesn't run at any useful rate. It's pieced together from the commonest steps in any of that simulation's cycles, with a preference for taking up a co-reactant and for ordinary by-products.", "net": {"reaction": "Co(acac)3(g) + SiH3N(CH3)2(g) → CoSi(s) + 2 CH2CCHCCH(g) + HCN(g) + 6 CO(g) + 21/2 H2(g)", "electronic energy, and free energy at 200, 300 and 400 °C with each gas at 1 bar, in eV": {"rev-vdW-DF2": [19.47, 4.64, 2.11, -0.43], "r²SCAN+rVV10": [21.94, 7.12, 4.59, 2.05], "optB88-vdW": [19.32, 4.49, 1.96, -0.58], "RPBE": [16.42, 1.6, -0.93, -3.47]}, "agreement": "The functionals disagree on the sign at 300 °C, where they differ by up to 5.52 eV, or 230% of its mean size.", "by_other_methods": {"about": "Enthalpy at 298 K, partly from measurement. The gases and the solid's free atoms are in each method, in Gaussians, with rev-vdW-DF2's vibrations. The atoms condense by their elements' measured enthalpies of sublimation (CRC Handbook, 2000), and a compound forms from its elements in rev-vdW-DF2. It has no spin–orbit coupling, whose lowering of a heavy atom would put deposition further downhill. No rate or simulation uses it. Against the tabulated enthalpies of 12 reductions of gaseous halides and oxides by H₂, the mean absolute error was 0.46 eV (20% of the mean size) in ωB97M-V, 0.55 (23%) in ωB97M(2) and 0.35 (15%) in CCSD(T). So ωB97M-V missed our pass mark (0.5 eV and 15%). On the 26 reactions by which the slabs' methods were checked, the mean absolute error was 0.72 eV (21% of the mean size) in ωB97M-V, 0.85 (25%) in ωB97M(2) and 0.32 (9.4%) in CCSD(T). On the 3 that burn ligands, the mean absolute error was 1.68 eV (2.7% of the mean size) in ωB97M-V, 1.68 (2.7%) in ωB97M(2) and 0.32 (2.1%) in CCSD(T) (on the 1 that gave a value). No scored case had Rh or Ir. The double hybrid ωB97M(2) can break down on Ni and Co complexes: it gives 4.0 eV for Ni(CO)4 → Ni + 4 CO, over twice CCSD(T)'s 1.9. No scored case had Co.", "enthalpy_at_25_°C_eV": {"ωB97M-V": 15.22, "ωB97M(2)": 15.83}}}, "doses": [{"dose": "Co(acac)3", "sum": "Co(acac)3(g) + Si* → CoSi(s) + 6 CO(g) + 21/2 H2(g) + 9/2 C2*", "steps": [{"step": "Co(acac)3(g) → Co(acac)3*", "rev-vdW-DF2": [-2.16, 0.0, 3.6, 3.6, 3.6], "r²SCAN+rVV10": [-2.54, 0.0, 3.6, 3.6, 3.6], "optB88-vdW": [-2.31, 0.0, 3.6, 3.6, 3.6], "RPBE": [0.79, 0.79, -13.1, -11.6, -10.5]}, {"step": "Co(acac)3* → Co(acac)2* + acac*", "note": "Its lowest proposed path only rose, with no saddle, so the barrier is a lower bound for that path.", "rev-vdW-DF2": [-1.73, 0.87, 4.6, 6.2, 7.3], "r²SCAN+rVV10": [-1.53, 1.0, 3.2, 4.8], "optB88-vdW": [-1.61, 0.84, 5.0, 6.5, 7.6], "RPBE": [-1.17, 0.48, 8.8, 9.6, 10.3], "log10_prefactor": 13.9}, {"step": "Co(acac)2* → Co(acac)* + acac*", "note": "Its top is the highest of several saddles.", "rev-vdW-DF2": [-0.65, 6.2, 7.6, 8.6], "r²SCAN+rVV10": [-0.54, 4.1, 5.8, 7.1], "optB88-vdW": [-0.44, 0.79, 6.0, 7.4, 8.4], "RPBE": [-0.45, 0.57, 8.4, 9.4, 10.1], "bonds_at_the_saddle": "Co–O 1.94 Å", "log10_prefactor": 14.4}, {"step": "Co(acac)* → Co(CH3C(O)CHC(CH2)O)* + H*", "rev-vdW-DF2": [0.19, 0.84, 4.6, 6.0, 7.0], "r²SCAN+rVV10": [0.05, 5.4, 6.7, 7.5], "optB88-vdW": [0.21, 0.94, 3.5, 5.1, 6.2], "RPBE": [0.17, 0.91, 3.9, 5.4, 6.5], "bonds_at_the_saddle": "C–H 1.56 Å", "log10_prefactor": 13.4}, {"step": "Co(CH3C(O)CHC(CH2)O)* → Co* + CH3C(O)CHC(CH2)O*", "note": "Its top is the highest of several saddles.", "rev-vdW-DF2": [0.41, 1.26, 0.2, 2.5, 4.1], "r²SCAN+rVV10": [0.66, -1.8, 0.9, 2.8], "optB88-vdW": [0.38, 1.21, 0.7, 2.9, 4.5], "RPBE": [0.42, 1.16, 1.2, 3.4, 4.9], "bonds_at_the_saddle": "Co–O 2.04 Å", "log10_prefactor": 13.6}, {"step": "acac* → CH3C(O)CHC(CH2)O* + H*", "times": "2", "rev-vdW-DF2": [0.12, 0.68, 6.4, 7.5, 8.3], "r²SCAN+rVV10": [0.13, 0.69, 6.2, 7.4, 8.2], "optB88-vdW": [0.09, 0.71, 6.0, 7.2, 8.0], "RPBE": [0.13, 0.69, 6.3, 7.4, 8.2], "bonds_at_the_saddle": "C–H 1.59 Å", "log10_prefactor": 13.5}, {"step": "CH3C(O)CHC(CH2)O* → CH3CCHC(CH2)O* + O*", "times": "3", "rev-vdW-DF2": [0.04, 1.34, -0.7, 1.7, 3.4], "r²SCAN+rVV10": [0.09, 1.43, -1.6, 0.9, 2.7], "optB88-vdW": [0.05, 1.38, -1.1, 1.3, 3.1], "RPBE": [0.27, 1.45, -1.9, 0.7, 2.5], "bonds_at_the_saddle": "C–O 1.98 Å", "log10_prefactor": 13.5}, {"step": "CH3CCHC(CH2)O* → CH3CCHCCH2* + O*", "times": "3", "rev-vdW-DF2": [-0.41, 0.87, 3.6, 5.2, 6.3], "r²SCAN+rVV10": [-0.64, 0.83, 4.1, 5.6, 6.6], "optB88-vdW": [-0.36, 0.91, 3.2, 4.9, 6.0], "RPBE": [-0.29, 1.15, 0.6, 2.7, 4.2], "bonds_at_the_saddle": "C–O 1.98 Å", "log10_prefactor": 12.9}, {"step": "CH3CCHCCH2* → CH3CCHCCH* + H*", "times": "3", "rev-vdW-DF2": [-0.08, 0.29, 10.8, 11.2, 11.5], "r²SCAN+rVV10": [-0.09, 0.31, 10.7, 11.1, 11.4], "optB88-vdW": [-0.06, 0.34, 10.4, 10.9, 11.2], "RPBE": [-0.07, 0.31, 10.7, 11.1, 11.4], "bonds_at_the_saddle": "C–H 1.61 Å", "log10_prefactor": 13.8}, {"step": "CH3CCHCCH* → CH2CCHCCH* + H*", "times": "3", "rev-vdW-DF2": [0.55, 0.9, 4.4, 5.9, 6.9], "r²SCAN+rVV10": [0.58, 0.93, 4.1, 5.6, 6.7], "optB88-vdW": [0.54, 0.93, 4.1, 5.7, 6.8], "RPBE": [0.65, 1.03, 3.1, 4.8, 6.0], "bonds_at_the_saddle": "C–H 1.84 Å", "log10_prefactor": 13.8}, {"step": "CH2CCHCCH* → CH2CCHC* + CH*", "times": "3", "rev-vdW-DF2": [0.71, 1.63, -3.7, -0.7, 1.4], "r²SCAN+rVV10": [0.66, 1.76, -5.0, -1.9, 0.4], "optB88-vdW": [0.7, 1.63, -3.7, -0.7, 1.4], "RPBE": [0.8, 1.75, -5.0, -1.8, 0.4], "bonds_at_the_saddle": "C–C 2.13 Å", "log10_prefactor": 13.6}, {"step": "CH2CCHC* → CH2CCC* + H*", "times": "3", "rev-vdW-DF2": [0.64, 1.16, 2.1, 4.0, 5.4], "r²SCAN+rVV10": [0.57, 1.14, 2.4, 4.3, 5.6], "optB88-vdW": [0.7, 1.24, 1.3, 3.4, 4.9], "RPBE": [0.78, 1.36, 0.0, 2.3, 4.0], "bonds_at_the_saddle": "C–H 1.81 Å", "log10_prefactor": 14.3}, {"step": "CH2CCC* → CH2C* + C2*", "times": "3", "rev-vdW-DF2": [0.65, 1.21, 0.8, 3.0, 4.5], "r²SCAN+rVV10": [0.55, 1.18, 1.1, 3.2, 4.7], "optB88-vdW": [0.63, 1.23, 0.6, 2.8, 4.4], "RPBE": [0.63, 1.29, 0.0, 2.3, 3.9], "bonds_at_the_saddle": "C–C 2.05 Å", "log10_prefactor": 13.6}, {"step": "CH2C* → CHC* + H*", "times": "3", "rev-vdW-DF2": [0.65, 0.84, 5.5, 6.8, 7.7], "r²SCAN+rVV10": [0.64, 0.85, 5.3, 6.6, 7.6], "optB88-vdW": [0.62, 0.92, 4.5, 6.0, 7.1], "RPBE": [0.52, 1.0, 3.7, 5.4, 6.5], "bonds_at_the_saddle": "C–H 1.78 Å", "log10_prefactor": 14.1}, {"step": "CHC* → C2* + H*", "times": "3", "rev-vdW-DF2": [0.45, 0.83, 5.3, 6.6, 7.5], "r²SCAN+rVV10": [0.34, 0.72, 6.4, 7.6, 8.4], "optB88-vdW": [0.58, 1.0, 3.5, 5.1, 6.3], "RPBE": [0.64, 1.08, 2.6, 4.4, 5.7], "bonds_at_the_saddle": "C–H 1.66 Å", "log10_prefactor": 13.9}, {"step": "C2* → 2 C*", "times": "3/2", "rev-vdW-DF2": [1.18, 2.15, -9.6, -5.6, -2.9], "r²SCAN+rVV10": [1.43, 2.37, -11.9, -7.6, -4.5], "optB88-vdW": [1.04, 2.1, -9.0, -5.2, -2.5], "RPBE": [1.65, 2.48, -13.2, -8.6, -5.4], "bonds_at_the_saddle": "C–C 2.12 Å", "log10_prefactor": 13.3}, {"step": "CH* + O* → HCO*", "times": "3", "rev-vdW-DF2": [0.41, 1.23, 0.2, 2.5, 4.1], "r²SCAN+rVV10": [0.56, 1.32, -0.8, 1.6, 3.3], "optB88-vdW": [0.47, 1.32, -0.8, 1.6, 3.3], "RPBE": [0.11, 1.05, 2.1, 4.0, 5.4], "bonds_at_the_saddle": "C–O 1.89 Å", "log10_prefactor": 13.3}, {"step": "HCO* → CO* + H*", "times": "3", "rev-vdW-DF2": [-0.78, 0.49, 8.7, 9.6, 10.2], "r²SCAN+rVV10": [-0.82, 0.61, 7.5, 8.6, 9.4], "optB88-vdW": [0.47, 9.0, 9.8, 10.4], "RPBE": [-0.9, 0.36, 10.1, 10.7, 11.2], "bonds_at_the_saddle": "C–H 1.13 Å", "log10_prefactor": 13.9}, {"step": "C* + O* → CO*", "times": "3", "rev-vdW-DF2": [-1.45, 1.29, -0.3, 2.1, 3.7], "r²SCAN+rVV10": [-1.52, 1.33, -0.7, 1.8, 3.5], "optB88-vdW": [-1.36, 1.43, -1.8, 0.9, 2.7], "RPBE": [-2.04, 0.99, 2.9, 4.7, 6.0], "bonds_at_the_saddle": "C–O 1.86 Å", "log10_prefactor": 13.4}, {"step": "CO* → CO(g)", "times": "6", "rev-vdW-DF2": [2.08, 2.08, -5.6, -1.9, 0.6], "r²SCAN+rVV10": [2.26, 2.26, -7.5, -3.5, -0.7], "optB88-vdW": [2.04, 2.04, -5.2, -1.6, 0.9], "RPBE": [1.72, 1.72, -1.7, 1.3, 3.4], "log10_prefactor": 16.4}, {"step": "2 H* → H2*", "times": "21/2", "rev-vdW-DF2": [-0.21, 0.22, 11.6, 12.0, 12.3], "r²SCAN+rVV10": [-0.26, 0.16, 12.2, 12.5, 12.7], "optB88-vdW": [-0.2, 0.26, 11.1, 11.6, 11.9], "RPBE": [-0.21, 0.26, 11.1, 11.6, 11.9], "bonds_at_the_saddle": "H–H 1.97 Å", "log10_prefactor": 13.9}, {"step": "H2* → H2(g)", "times": "21/2", "rev-vdW-DF2": [0.66, 0.66, 8.5, 9.6, 10.3], "r²SCAN+rVV10": [0.83, 0.83, 6.6, 8.0, 9.0], "optB88-vdW": [0.59, 0.59, 9.2, 10.2, 10.8], "RPBE": [0.44, 0.44, 10.8, 11.5, 11.9], "log10_prefactor": 15.3}, {"step": "Co* → Co(s)", "note": "r²SCAN+rVV10's energy is left out, since the adatom's borrowed change with spin wouldn't cancel against the solid's own. That functional's simulation still uses it.", "reaction_energy_eV": {"rev-vdW-DF2": -1.12, "optB88-vdW": -1.08, "RPBE": -0.96}}, {"step": "3 Co(s) + Si* → Co3Si(s)", "times": "1/3", "reaction_energy_eV": {"rev-vdW-DF2": -0.99, "r²SCAN+rVV10": -0.61, "optB88-vdW": -0.88, "RPBE": -0.83}}, {"step": "1/2 Co3Si(s) + Si* → 3/2 CoSi(s)", "times": "2/3", "reaction_energy_eV": {"rev-vdW-DF2": -1.14, "r²SCAN+rVV10": -1.1, "optB88-vdW": -1.06, "RPBE": -1.16}}]}, {"dose": "SiH3N(CH3)2", "sum": "SiH3N(CH3)2(g) + 9/2 C2* → 2 CH2CCHCCH(g) + HCN(g) + Si*", "steps": [{"step": "SiH3N(CH3)2(g) → SiH3N(CH3)2*", "rev-vdW-DF2": [-2.05, 0.0, 5.0, 4.9, 4.9], "r²SCAN+rVV10": [-2.34, 0.0, 5.0, 4.9, 4.9], "optB88-vdW": [-1.97, 0.0, 5.0, 4.9, 4.9], "RPBE": [-0.81, 0.0, 5.0, 4.9, 4.9]}, {"step": "SiH3N(CH3)2* → SiH2N(CH3)2* + H*, with no saddle by assumption", "note": "Many starts of SiH3N(CH3)2* fell apart as they relaxed on the learned potential PET-MAD, so the simulation lets it split and rejoin with no saddle, beside any path that has one. DFT didn't test that.", "reaction_energy_eV": {"rev-vdW-DF2": -0.26, "r²SCAN+rVV10": -0.38, "optB88-vdW": -0.12, "RPBE": -0.17}}, {"step": "SiH2N(CH3)2* → SiHN(CH3)2* + H*", "rev-vdW-DF2": [0.32, 0.41, 9.6, 10.3, 10.8], "r²SCAN+rVV10": [0.36, 0.51, 8.4, 9.3, 10.0], "optB88-vdW": [0.31, 0.39, 9.8, 10.4, 10.9], "RPBE": [0.28, 0.33, 10.4, 11.0, 11.4], "bonds_at_the_saddle": "Si–H 2.36 Å", "log10_prefactor": 13.9}, {"step": "SiHN(CH3)2* → SiN(CH3)2* + H*", "rev-vdW-DF2": [0.36, 0.36, 9.7, 10.4, 10.9], "r²SCAN+rVV10": [0.51, 0.51, 8.1, 9.1, 9.8], "optB88-vdW": [0.37, 0.38, 9.6, 10.4, 10.9], "RPBE": [0.31, 0.31, 10.2, 10.9, 11.3], "bonds_at_the_saddle": "Si–H 2.42 Å", "log10_prefactor": 13.6}, {"step": "SiN(CH3)2* → N(CH3)2* + Si*", "note": "Its lowest proposed path had no saddle. Any further barrier is the height of a pose on that path over the lowest one.", "rev-vdW-DF2": [-0.2, 0.32, 11.2, 11.8, 12.2], "r²SCAN+rVV10": [-0.23, 0.29, 11.5, 12.0, 12.4], "optB88-vdW": [-0.2, 0.29, 11.5, 12.0, 12.4], "RPBE": [-0.22, 0.28, 11.6, 12.1, 12.5], "log10_prefactor": 14.6}, {"step": "N(CH3)2* → CH3NCH2* + H*", "rev-vdW-DF2": [0.25, 0.79, 5.8, 7.0, 7.9], "r²SCAN+rVV10": [0.19, 0.74, 6.2, 7.4, 8.2], "optB88-vdW": [0.32, 0.9, 4.6, 6.1, 7.1], "RPBE": [0.37, 0.93, 4.3, 5.8, 6.9], "bonds_at_the_saddle": "C–H 1.67 Å", "log10_prefactor": 13.9}, {"step": "CH3NCH2* → CH3NCH* + H*", "rev-vdW-DF2": [0.34, 0.63, 8.3, 9.3, 10.0], "r²SCAN+rVV10": [0.37, 0.63, 8.3, 9.3, 10.0], "optB88-vdW": [0.32, 0.65, 8.1, 9.1, 9.8], "RPBE": [0.17, 0.56, 9.1, 9.9, 10.5], "bonds_at_the_saddle": "C–H 1.64 Å", "log10_prefactor": 14.8}, {"step": "CH3NCH* → CH3NC* + H*", "rev-vdW-DF2": [0.31, 5.6, 7.2, 8.4], "r²SCAN+rVV10": [0.3, 0.99, 5.3, 7.0, 8.2], "optB88-vdW": [0.32, 1.03, 4.9, 6.7, 7.9], "RPBE": [0.1, 0.9, 6.4, 7.9, 8.9], "bonds_at_the_saddle": "C–H 1.50 Å", "log10_prefactor": 15.8}, {"step": "CH3NC* → CH2NC* + H*", "rev-vdW-DF2": [0.58, 1.05, 1.3, 3.0, 4.2], "r²SCAN+rVV10": [0.55, 1.08, 1.0, 2.8, 4.0], "optB88-vdW": [0.61, 1.14, 0.4, 2.3, 3.6], "RPBE": [0.96, -2.8, -0.4, 1.3], "bonds_at_the_saddle": "C–H 1.65 Å", "log10_prefactor": 12.3}, {"step": "CH2NC* → CHNC* + H*", "rev-vdW-DF2": [0.31, 0.45, 9.1, 9.8, 10.2], "r²SCAN+rVV10": [0.32, 0.43, 9.3, 9.9, 10.3], "optB88-vdW": [0.36, 0.52, 8.4, 9.1, 9.7], "RPBE": [0.42, 0.59, 7.7, 8.5, 9.2], "bonds_at_the_saddle": "C–H 1.71 Å", "log10_prefactor": 13.7}, {"step": "CHNC* → CN* + CH*", "rev-vdW-DF2": [-0.1, 0.98, 3.5, 5.2, 6.5], "r²SCAN+rVV10": [-0.34, 1.0, 3.3, 5.1, 6.4], "optB88-vdW": [-0.12, 0.9, 4.3, 5.9, 7.1], "RPBE": [-0.08, 0.92, 4.1, 5.8, 7.0], "bonds_at_the_saddle": "N–C 2.19 Å", "log10_prefactor": 13.9}, {"step": "CN* + H* → HCN*", "rev-vdW-DF2": [-0.12, 0.51, 7.9, 8.8, 9.5], "r²SCAN+rVV10": [-0.09, 0.52, 7.8, 8.8, 9.5], "optB88-vdW": [-0.11, 0.56, 7.3, 8.4, 9.1], "RPBE": [-0.09, 0.56, 7.3, 8.4, 9.1], "bonds_at_the_saddle": "C–H 1.51 Å", "log10_prefactor": 13.3}, {"step": "HCN* → HCN(g)", "rev-vdW-DF2": [1.27, 1.27, 3.6, 5.8, 7.4], "r²SCAN+rVV10": [1.48, 1.48, 1.3, 4.0, 5.8], "optB88-vdW": [1.21, 1.21, 4.3, 6.4, 7.8], "RPBE": [0.67, 0.67, 10.0, 11.1, 11.9], "log10_prefactor": 17.0}, {"step": "C2* + H* → CHC*", "times": "3", "rev-vdW-DF2": [-0.45, 0.38, 9.4, 10.1, 10.6], "r²SCAN+rVV10": [-0.34, 0.38, 9.4, 10.1, 10.6], "optB88-vdW": [-0.58, 0.42, 9.0, 9.8, 10.3], "RPBE": [-0.64, 0.43, 8.8, 9.6, 10.2], "bonds_at_the_saddle": "C–H 1.66 Å", "log10_prefactor": 13.4}, {"step": "CHC* + H* → CH2C*", "times": "2", "rev-vdW-DF2": [-0.65, 0.19, 10.5, 10.8, 11.0], "r²SCAN+rVV10": [-0.64, 0.22, 10.1, 10.5, 10.8], "optB88-vdW": [-0.62, 0.3, 9.2, 9.8, 10.2], "RPBE": [-0.52, 0.48, 7.3, 8.2, 8.8], "bonds_at_the_saddle": "C–H 1.78 Å", "log10_prefactor": 12.4}, {"step": "CHC* → CH* + C*", "rev-vdW-DF2": [0.55, 1.47, -2.7, 0.0, 1.8], "r²SCAN+rVV10": [0.52, 1.49, -2.9, -0.2, 1.7], "optB88-vdW": [0.56, 1.55, -3.5, -0.7, 1.3], "RPBE": [1.03, 1.78, -6.0, -2.7, -0.5], "bonds_at_the_saddle": "C–C 2.17 Å", "log10_prefactor": 12.9}, {"step": "2 C* → C2*", "times": "1/2", "rev-vdW-DF2": [-1.18, 3.0, 4.8, 6.0], "r²SCAN+rVV10": [-1.43, 0.94, 3.3, 5.0, 6.2], "optB88-vdW": [-1.04, 1.06, 2.1, 4.0, 5.4], "RPBE": [-1.65, 0.84, 4.4, 5.9, 7.0], "bonds_at_the_saddle": "C–C 2.12 Å", "log10_prefactor": 13.3}, {"step": "CH2C* + C2* → CH2CCC*", "times": "2", "rev-vdW-DF2": [-0.65, 0.56, 7.3, 8.3, 9.0], "r²SCAN+rVV10": [-0.55, 0.63, 6.5, 7.7, 8.5], "optB88-vdW": [-0.63, 0.59, 6.9, 8.0, 8.8], "RPBE": [-0.63, 0.66, 6.2, 7.4, 8.2], "bonds_at_the_saddle": "C–C 2.05 Å", "log10_prefactor": 13.2}, {"step": "CH2CCC* + H* → CH2CCHC*", "times": "2", "rev-vdW-DF2": [-0.64, 0.53, 7.6, 8.6, 9.3], "r²SCAN+rVV10": [-0.57, 0.56, 7.2, 8.2, 9.0], "optB88-vdW": [-0.7, 0.53, 7.5, 8.5, 9.2], "RPBE": [-0.78, 0.58, 7.0, 8.1, 8.8], "bonds_at_the_saddle": "C–H 1.81 Å", "log10_prefactor": 13.2}, {"step": "CH2CCHC* + CH* → CH2CCHCCH*", "times": "2", "rev-vdW-DF2": [-0.71, 0.91, 3.3, 5.0, 6.2], "r²SCAN+rVV10": [-0.66, 1.1, 1.3, 3.3, 4.8], "optB88-vdW": [-0.7, 0.93, 3.1, 4.8, 6.0], "RPBE": [-0.8, 0.95, 2.8, 4.6, 5.8], "bonds_at_the_saddle": "C–C 2.13 Å", "log10_prefactor": 13.0}, {"step": "CH2CCHCCH* → CH2CCHCCH(g)", "times": "2", "rev-vdW-DF2": [4.0, 4.0, -21.5, -14.2, -9.1], "r²SCAN+rVV10": [4.45, 4.45, -26.3, -18.1, -12.4], "optB88-vdW": [3.79, 3.79, -19.3, -12.4, -7.5], "RPBE": [2.58, 2.58, -6.4, -1.7, 1.5], "log10_prefactor": 21.0}]}]}, "competing_reactions": {"fastest_steps_of_each_reactant_and_ligand": {"Co(acac)3*": [{"step": "Co(acac)3* → Co(CH3C(O)CHC(CH2)O)(acac)2* + H*", "rev-vdW-DF2": [0.73, 5.4, 6.5, 7.3], "r²SCAN+rVV10": [-1.03, 0.72, 5.5, 6.6, 7.4], "optB88-vdW": [-1.14, 0.82, 4.4, 5.7, 6.6], "RPBE": [-0.15, 1.01, 2.4, 4.1, 5.2], "bonds_at_the_saddle": "C–H 1.65 Å", "log10_prefactor": 12.9}, {"step": "Co(acac)3* → Co(acac)2* + acac*", "values": "as above"}, {"step": "Co(acac)3* + H* → Co(acac)2* + Hacac*", "note": "Its top is the highest of several saddles.", "rev-vdW-DF2": [0.96, 3.6, 5.3, 6.5], "r²SCAN+rVV10": [-1.13, 1.09, 2.2, 4.1, 5.5], "optB88-vdW": [-1.31, 2.9, 4.8, 6.0], "RPBE": [-0.98, 1.01, 3.0, 4.8, 6.1], "bonds_at_the_saddle": "Co–O 1.96 Å, O–H 1.29 Å", "log10_prefactor": 13.7}, {"step": "Co(acac)3* → Co(acac)3(g)", "rev-vdW-DF2": [2.16, 2.16, -1.8, 2.3, 5.1], "r²SCAN+rVV10": [2.54, 2.54, -5.9, -1.1, 2.2], "optB88-vdW": [2.31, 2.31, -3.4, 0.9, 3.9], "RPBE": [-0.79, 0.0, 13.0, 13.1, 13.1], "log10_prefactor": 21.3}], "SiH3N(CH3)2*": [{"step": "SiH3N(CH3)2* → SiH2N(CH3)2* + H*", "rev-vdW-DF2": [-0.26, 0.07, 12.8, 12.9, 12.9], "r²SCAN+rVV10": [-0.38, 0.09, 12.6, 12.7, 12.8], "optB88-vdW": [-0.12, 0.09, 12.6, 12.7, 12.8], "RPBE": [-0.17, 0.08, 12.7, 12.8, 12.9], "bonds_at_the_saddle": "Si–H 2.26 Å", "log10_prefactor": 13.5}, {"step": "SiH3N(CH3)2* → N(CH3)2* + SiH3*", "rev-vdW-DF2": [-0.02, 2.3, 4.2, 5.5], "r²SCAN+rVV10": [-0.06, 1.12, 1.3, 3.3, 4.7], "optB88-vdW": [0.06, 1.03, 2.2, 4.1, 5.4], "RPBE": [-0.05, 1.05, 2.0, 3.9, 5.2], "bonds_at_the_saddle": "N–Si 2.64 Å", "log10_prefactor": 13.1}, {"step": "SiH3N(CH3)2* → SiH3N(CH3)2(g)", "rev-vdW-DF2": [2.05, 2.05, -2.8, 0.9, 3.4], "r²SCAN+rVV10": [2.34, 2.34, -5.9, -1.7, 1.3], "optB88-vdW": [1.97, 1.97, -1.9, 1.6, 4.0], "RPBE": [0.81, 0.81, 10.5, 11.8, 12.7], "log10_prefactor": 18.9}], "acac*": [{"step": "acac* → CH3C(O)CHC(CH2)O* + H*", "values": "as above"}, {"step": "acac* → CH3CCHC(CH3)O* + O*", "rev-vdW-DF2": [-0.05, 0.83, 3.6, 5.1, 6.2], "r²SCAN+rVV10": [-0.11, 0.86, 3.3, 4.8, 5.9], "optB88-vdW": [-0.04, 0.85, 3.4, 4.9, 6.0], "RPBE": [0.26, 1.07, 1.1, 3.0, 4.4], "bonds_at_the_saddle": "C–O 2.10 Å", "log10_prefactor": 12.4}]}, "the_precursor_alone": {"about": "One dose and purge of the precursor on the clean face at 400 °C, in rev-vdW-DF2's simulation.", "gases_given_off_less_taken_up_per_nm2": {"H2(g)": 8.1, "CO(g)": 1.3, "CO2(g)": 1.1, "Co(acac)3(g)": -0.78, "H2O(g)": 0.068, "C2H2(g)": 0.0086}, "left_on_each_nm2": {"C2*": 4.6, "O*": 1.0}, "one_of_its_routes": "CoSi(s) + Co(acac)3(g) → Co2Si(s) + 3 CO2(g) + 21/2 H2(g) + 6 C2*", "steps": [{"step": "Co(acac)3(g) → Co(acac)3*", "values": "as above"}, {"step": "Co(acac)3* → Co(acac)2* + acac*", "values": "as above"}, {"step": "Co(acac)2* → Co(acac)* + acac*", "values": "as above"}, {"step": "Co(acac)* → Co(CH3C(O)CHC(CH2)O)* + H*", "values": "as above"}, {"step": "Co(CH3C(O)CHC(CH2)O)* → Co* + CH3C(O)CHC(CH2)O*", "values": "as above"}, {"step": "acac* → CH3C(O)CHC(CH2)O* + H*", "times": "2", "values": "as above"}, {"step": "CH3C(O)CHC(CH2)O* → CH3CCHC(CH2)O* + O*", "times": "3", "values": "as above"}, {"step": "CH3CCHC(CH2)O* → CH3CCHCCH2* + O*", "times": "3", "values": "as above"}, {"step": "CH3CCHCCH2* → CH3CCHCCH* + H*", "times": "3", "values": "as above"}, {"step": "CH3CCHCCH* → CH2CCHCCH* + H*", "times": "3", "values": "as above"}, {"step": "CH2CCHCCH* → CH2CCHC* + CH*", "times": "3", "values": "as above"}, {"step": "CH2CCHC* → CH2CCC* + H*", "times": "3", "values": "as above"}, {"step": "CH2CCC* → CH2C* + C2*", "times": "3", "values": "as above"}, {"step": "CH2C* → CHC* + H*", "times": "3", "values": "as above"}, {"step": "CHC* → C2* + H*", "times": "3", "values": "as above"}, {"step": "CH* + O* → HCO*", "times": "3", "values": "as above"}, {"step": "HCO* → CO* + H*", "times": "3", "values": "as above"}, {"step": "CO* + O* → CO2*", "times": "3", "rev-vdW-DF2": [1.19, 1.52, -3.0, -0.2, 1.8], "r²SCAN+rVV10": [1.27, 1.61, -4.0, -1.0, 1.1], "optB88-vdW": [1.26, 1.53, -3.2, -0.3, 1.7], "RPBE": [1.09, 1.42, -1.9, 0.7, 2.5], "bonds_at_the_saddle": "O–C 1.83 Å", "log10_prefactor": 13.2}, {"step": "CO2* → CO2(g)", "times": "3", "rev-vdW-DF2": [0.58, 0.58, 10.1, 11.1, 11.8], "r²SCAN+rVV10": [0.7, 0.7, 8.7, 10.0, 10.8], "optB88-vdW": [0.6, 0.6, 9.8, 10.9, 11.6], "RPBE": [-0.02, 0.0, 13.0, 13.1, 13.1], "log10_prefactor": 16.1}, {"step": "2 H* → H2*", "times": "21/2", "values": "as above"}, {"step": "H2* → H2(g)", "times": "21/2", "values": "as above"}, {"step": "Co* → Co(s)", "values": "as above"}, {"step": "2 CoSi(s) → Co2Si(s) + Si*", "reaction_energy_eV": {"rev-vdW-DF2": 0.94, "r²SCAN+rVV10": 0.9, "optB88-vdW": 0.84, "RPBE": 0.96}}, {"step": "Co(s) + Si* → CoSi(s)", "reaction_energy_eV": {"rev-vdW-DF2": -1.09, "r²SCAN+rVV10": -0.94, "optB88-vdW": -1.0, "RPBE": -1.05}}]}, "by_thermodynamics": {"about": "Each reactant's most favourable overall reaction by itself or with the film, whatever its rate, among the calculated solids and this network's gases, by rev-vdW-DF2's free energy at 300 °C.", "Co(acac)3": {"reaction": "7 CoSi(s) + Co(acac)3(g) → 4 Co2Si(s) + 3 SiO2(s) + 39/4 C(s) + 21/4 CH4(g)", "electronic energy, and free energy at 200, 300 and 400 °C with each gas at 1 bar, in eV": {"rev-vdW-DF2": [-14.93, -17.24, -17.64, -18.03], "r²SCAN+rVV10": [-16.03, -18.34, -18.74, -19.12], "optB88-vdW": [-16.03, -18.34, -18.74, -19.13], "RPBE": [-13.02, -15.33, -15.73, -16.12]}, "agreement": "The functionals agree on the sign at 300 °C, where they differ by up to 3.01 eV, or 17% of its mean size."}, "SiH3N(CH3)2": {"reaction": "SiH3N(CH3)2(g) → 1/4 Si3N4(s) + 1/4 SiC(s) + H2(g) + 7/4 CH4(g)", "electronic energy, and free energy at 200, 300 and 400 °C with each gas at 1 bar, in eV": {"rev-vdW-DF2": [-2.97, -3.84, -4.0, -4.16], "r²SCAN+rVV10": [-3.24, -4.11, -4.27, -4.43], "optB88-vdW": [-3.0, -3.87, -4.04, -4.19], "RPBE": [-2.63, -3.5, -3.66, -3.82]}, "agreement": "The functionals agree on the sign at 300 °C, where they differ by up to 0.61 eV, or 15% of its mean size."}}, "decomposition_in_the_gas": {"method": "Single points in Gaussian bases in our DFT code, on PBE0-D3(BJ) structures, for the single steps that a search with the learned potential OrbMol-v2 found likeliest. Saddles have transition-state theory's rates, and bonds that break without one a ceiling, from rejoining at every collision. The rates are for 10 Pa of the vapour in 100 Pa of N2, and are forward ones alone, so less is lost where the products rejoin. Surfaces, chains and routes of several steps aren't counted, and can be far faster. Against 5 measured rates of silanes' and aluminium alkyls' eliminations at high pressure, the rates were off by a mean factor of 18.1 in ωB97M-V, 19.8 in PBE0-D3(BJ) and 86.0 in r²SCAN-D4. As free-energy barriers, in ωB97M-V, 8 differences between them of over 0.2 eV (0.68 on average) were 29% off, and 100% had the right sign. So ωB97M-V missed our pass mark (tenfold, with differences under 50% off and 85% right in sign). No transition metal's rate was checked, nor the slowing at low pressure. These rates aren't in the simulation.", "Co(acac)3": {"fastest_at_400_°C": "Co(acac)3 → Co(acac)2 + acac", "doubts": ["Some of these results are doubtful; see the notes after them."], "log10 of a ceiling on the calculated channels' forward rate per second at 200, 300 and 400 °C": {"ωB97M-V": [3.7, 6.5, 6.8], "PBE0-D3(BJ)": [6.1, 6.8, 6.8], "r²SCAN-D4": [-4.1, 0.7, 4.1], "ωB97M(2)": [-4.9, 0.1, 3.5]}, "notes_on_the_results": {"doubts": ["The fastest channel, Co(acac)3 → Co(acac)2 + acac, needs a change of spin, so its real rate may be lower by many powers of ten."]}}, "SiH3N(CH3)2": {"fastest_at_400_°C": "SiH3N(CH3)2 → SiHN(CH3)2 + H2", "log10 of the calculated channels' forward rate per second at 200, 300 and 400 °C": {"ωB97M-V": [-14.8, -9.8, -6.3], "PBE0-D3(BJ)": [-13.4, -8.7, -5.3], "r²SCAN-D4": [-12.9, -8.3, -4.9], "ωB97M(2)": [-15.8, -10.6, -7.0], "CCSD(T)": [-15.0, -10.0, -6.5]}}}}, "simulated_growth": {"about": "Simulated every 25 °C. Growth is the metal's atoms a nm² in the last cycle, and counts from 0.15. It's unlimited, as in chemical vapour deposition, if it's over 30 or if a dose of the precursor by itself still deposits over a quarter as much after 200 to 1,900 s of it, on the shared steps, which lack any traps or routes that this cycle's add. That deposit may then still be changing, by tenfold or more. What one reactant deposits otherwise is named at about that share, and etching is a net loss of the metal. Such rates assume an endless supply of gas. Self-limited growth needn't be saturated, since the cycle may clear the residues that stop a reactant by itself. A window is where growth is self-limited, the metal's share of the deposit is within 9 at.% of the film's, the precursor doesn't go on depositing with its residues, and no foreign solid is named. One is named only if it's favoured at the end of every dose (in unlimited growth, of the precursor's), among the elements and the incomplete set of compounds, nearly all binary, that were calculated. The face also has to hold over one atom a nm² of each of its foreign elements, even if only in whole ligands, so a solid may be favoured within a window too. Of several, the one that gains most for each of its atoms is named, though another may be more stable. All four functionals put every checked deposition from a halide, a carbonyl or RuO4 too far uphill, by about half of its enthalpy's mean size, so a lack of growth, or etching, may be false even where they agree.", "doubt": "The precursor's carbon has no sink in the model's main runs, so any that stays shuts the face, and limits the growth by assumption. A lack of deposition by the precursor alone, or a window's upper end, is therefore no sign that it's stable. In the other limit, if its carbon can also become graphite with no barrier, which may be too easy, the precursor alone first goes on depositing at 325 °C in rev-vdW-DF2. Only bare C atoms and chains become graphite, so any other fragments can jam the face, and delay that by over 100 K.", "rev-vdW-DF2": {"outcomes": {"50 to 200 °C": "no growth of CoSi, with solid SiO2 favoured", "225 °C": "no growth of CoSi, with solid SiC favoured", "250 to 650 °C": "no growth of CoSi, with solid C favoured"}, "°C": [100, 150, 200, 250, 300, 350, 400], "Co in a cycle": [0, 0, 0, 0, 0, 0, 0], "Si in a cycle": [0.006, 0, 0, 0, 0, 0, 0], "Co from the precursor alone, with no sink for its carbon": [0, 0, 0, 0, 0, 0, 0.0052], "Co from the precursor alone, if its residues can form solids, and its carbon graphite, with no barrier": [0, 0, 0, 0, 0.067, 0.39, 1.7], "still_changing_in_the_last_cycle": "150 °C", "C left in broken ligands by its first dose": [12, 11, 10, 9.9, 10, 8.9, 9.2], "at_400_°C_where_the_cycles_give_no_growth": {"left_on_each_nm2": {"Si*": 15, "C2*": 5.6}, "most_limiting_step": "None was found within a few cycles, but making C2H2* → C2H2(g) ten times faster both ways helps later. Over the last 20 of 200 more cycles the mean growth is 1.4e-05 with that haste, and 7.8e-06 without. No other step was followed so long."}}, "r²SCAN+rVV10": {"outcomes": {"50 to 300 °C": "no growth of CoSi, with solid SiO2 favoured", "325 to 650 °C": "no growth of CoSi, with solid SiC favoured"}, "°C": [100, 150, 200, 250, 300, 350, 400], "Co in a cycle": [0, 0, 0, 0, 0, 0, 0], "Si in a cycle": [0, 0, 0, 0, 0, 0, 0], "Co from the precursor alone, with no sink for its carbon": [0, 0, 0, 0, 0, 0, 0], "Co from the precursor alone, if its residues can form solids, and its carbon graphite, with no barrier": [0, 0, 0, 0, 0, 0.032, 0.021], "C left in broken ligands by its first dose": [12, 13, 13, 12, 10, 8.6], "at_400_°C_where_the_cycles_give_no_growth": {"left_on_each_nm2": {"Si*": 15, "C2*": 5.9}, "most_limiting_step": "The face is still slowly filling with C, of which the doses remove less than they bring."}}, "optB88-vdW": {"outcomes": {"50 to 300 °C": "no growth of CoSi, with solid SiO2 favoured", "325 to 650 °C": "no growth of CoSi, with solid C favoured"}, "°C": [100, 150, 200, 250, 300, 350, 400], "Co in a cycle": [0, 0, 0, 0, 0, 0, 0], "Si in a cycle": [0, 0, 0, 0, 0, 0, 0.0094], "Co from the precursor alone, with no sink for its carbon": [0.0091, 0, 0, 0, 0, 0, 0.023], "Co from the precursor alone, if its residues can form solids, and its carbon graphite, with no barrier": [0.0091, 0, 0, 0, 0.03, 0.011, 0], "C left in broken ligands by its first dose": [13, 13, 14, 13, 11, 8.6, 8.5], "at_400_°C_where_the_cycles_give_no_growth": {"left_on_each_nm2": {"Si*": 13, "C2*": 5.2}, "most_limiting_step": "C2H2* → C2H2(g), in the dose and purge of Co(acac)3. Its barrier on the bare face is 1.93 eV. Made ten times faster both ways, it raises the growth a few cycles later from 0.0047 to 0.27, the most of 36 tried that pile up no residue. Over the last 20 of 200 more cycles the mean growth is 0.28 with that haste, and 0.0047 without."}}, "RPBE": {"outcomes": {"50 to 175 °C": "no growth of CoSi, with solid C favoured", "200 to 650 °C": "no growth of CoSi"}, "°C": [100, 150, 200, 250, 300, 350, 400], "Co in a cycle": [0, 0, 0, 0, 0, 0, 0], "Si in a cycle": [0, 0, 0, 0, 0, 0, 0], "Co from the precursor alone, with no sink for its carbon": [0, 0, 0, 0, 0, 0, 0], "Co from the precursor alone, if its residues can form solids, and its carbon graphite, with no barrier": [0, 0, 0, 0, 0, 0, 0], "C left in broken ligands by its first dose": [0, 0, 0, 0, 0, 0, 0], "at_400_°C_where_the_cycles_give_no_growth": {"left_on_each_nm2": {"Si*": 13, "C2*": 0.074}}}, "rev-vdW-DF2, if every adsorbate crowds every other": {"50 to 75 °C": "no growth of CoSi, with solid SiO2 favoured", "100 to 650 °C": "no growth of CoSi"}}, "one_simulated_cycle": {"about": "Cycle 100 of rev-vdW-DF2's simulation at 400 °C, on each nm². Only the largest amounts are given.", "doses": [{"dose": "Co(acac)3", "gases_given_off_less_taken_up": {}, "left_after_its_purge": {"Si*": 15, "C2*": 5.6}, "change_in_solids": {}}, {"dose": "SiH3N(CH3)2", "gases_given_off_less_taken_up": {}, "left_after_its_purge": {"Si*": 15, "C2*": 5.6}, "change_in_solids": {}}]}, "simulated_window_up_to_400_°C": {"rev-vdW-DF2": "none", "r²SCAN+rVV10": "none", "optB88-vdW": "none", "RPBE": "none", "agreement": "No functional has one.", "rev-vdW-DF2, if every adsorbate crowds every other": "none"}}